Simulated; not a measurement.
{"material": "amorphous SiO₂/largely crystalline HfO₂ with an oxide layer of 75% Ba and 25% W", "family": "dipole layers between amorphous silica and largely crystalline hafnia", "design": {"dopant": "W", "codopant": "Ba", "share": 75}, "added_cations_1e14_per_cm2": {"Ba": 5.44, "W": 1.81}, "method": "Learned potentials made this structure. NEP89 quenched the two films, and PET-MAD relaxed them, and then, with every mass set to 25 u, melted the middle of the stack at 5000 K, held it at 3200 K for 4.5 ps, cooled it to 1400 K in 9 ps and then to 100 K, and relaxed it. r²SCAN at 500 eV (PAW, Γ point, dipole correction) then relaxed it for up to 12 steps, towards 0.12 eV/Å. Atoms tagged 0 stayed where the potentials put them, and those tagged 2 moved as one body. The undoped stacks' and crystalline oxides' values were calculated beforehand in the DFT code, with the same PAW files. A threshold shift is the vacuum step of a blank, which is the same stack with a layer of HfO₂, less this stack's.", "check_against_measurements": "This method missed its check: for six elements, differences between mean shifts were 0.32 V off, where 0.25 was allowed and predicting no change gives 0.44. That supports a large change's direction, and not its size. The other quantities are unchecked. No measured shift was compared for Ba. No measured shift was compared for W.", "limits": "There is no silicon channel, gate metal or fixed charge, and the layer was put at the interface by hand. The potentials have no explicit long-range electrostatics. PET-MAD's energies favour large dipoles more than r²SCAN's do, so it probably exaggerates differences between layers. The slab's free faces can set its gap. The melt's height is fixed by an assumed volume for each oxide, which the added thickness mostly repeats.", "note": "This is one small glass. Its step scatters from glass to glass by 0.6 to 1.2 V, depending on the layer, so only the mean of many is a prediction. A state's shares are as the DFT code divides it among the atoms, and another division would give other shares.", "zero_of_the_shifts": "The blank only adds HfO₂ to HfO₂, which should shift nothing, yet its vacuum step lies 0.26 ± 0.05 V from that of the stack with no layer, for an unknown cause. So the zero of these shifts is unsure by about that much, and those from the blank were mostly more negative than the measured ones.", "threshold_shift_of_all_cells_V": {"mean": -1.109, "standard_error": 0.077, "cells": 126, "mean_from_the_stack_with_no_layer": -0.844}, "r2SCAN": {"vacuum_step_hafnia_less_silica_eV": -0.898, "slab_gap_eV": 3.961, "highest_filled_state_shares": {"O": 0.95, "Si": 0.0, "Hf": 0.04, "Ba": 0.01, "W": 0.0}, "lowest_empty_state_shares": {"O": 0.42, "Si": 0.0, "Hf": 0.06, "Ba": 0.02, "W": 0.5}, "threshold_shift_V": -0.331, "largest_force_left_eV_per_angstrom": 0.1, "dopants": {"Ba": {"effective_coordination_number": 5.11, "oxygen_bond_angstrom": 2.718, "share_of_its_oxygens_on_Si": 0.31, "share_of_its_oxygens_on_Hf": 0.54}, "W": {"effective_coordination_number": 3.98, "oxygen_bond_angstrom": 1.78, "share_of_its_oxygens_on_Si": 0.0, "share_of_its_oxygens_on_Hf": 0.5}}, "Si_O_Si_bridges": 45, "oxygens_on_one_Si": 6, "O_O_bonds": 0}, "structure_from_the_learned_potentials": {"cell_angstrom": [10.5, 10.5, 30.0], "elements": "O Si O O Si Si O O O O O Si O Si O Si O O Si O O O O Si Si O Si O Si O Si O O O Si Si O O Si O O O Si O Si O Si Si Si O O O Si Si O O O Si O O O O O O O Si O O O O O O O O O Hf Hf O O O O O O O O Hf O O O O O O O Hf O O O O O O Hf Hf O O O O Hf O Hf Hf O O O Hf Hf O O O O Hf O O O Hf O Hf O O O Hf Hf Hf O Hf O Hf O Hf Hf Hf Hf O O Hf Ba Ba O O W O O O O W O O O Ba Ba Ba O O Ba O", "tags": "10000011001001100010110110111100101010111001000100110000111000100000101021221112222212211222121221111221111112211112122111212222222222111122111111111111111111111111", "positions_angstrom": [[8.241, 9.462, 9.617], [5.124, 1.172, 6.219], [5.323, 3.706, 8.557], [8.865, 1.651, 5.922], [7.66, 2.62, 6.44], [10.136, 1.412, 6.892], [6.512, 3.444, 12.19], [3.592, 0.657, 10.399], [8.237, 4.099, 6.188], [4.528, 6.225, 8.563], [8.208, 7.673, 11.481], [8.641, 9.618, 8.049], [7.549, 8.554, 5.197], [3.083, 1.404, 11.776], [2.352, 2.826, 11.633], [0.167, 6.698, 8.583], [8.772, 8.165, 7.346], [3.753, 8.69, 9.024], [2.924, 10.039, 9.401], [9.89, 0.076, 7.77], [0.569, 3.825, 10.076], [4.366, 1.73, 12.712], [0.75, 8.021, 7.786], [9.823, 7.813, 11.458], [0.727, 10.462, 11.144], [2.434, 0.303, 8.082], [7.188, 8.694, 10.653], [6.353, 9.414, 11.772], [1.953, 4.143, 10.828], [3.248, 4.419, 9.907], [5.025, 7.752, 8.607], [9.002, 6.321, 5.378], [6.346, 1.786, 10.256], [10.246, 2.674, 7.92], [7.469, 2.367, 11.327], [6.013, 2.256, 8.754], [8.66, 2.995, 10.346], [3.163, 4.462, 7.159], [10.086, 2.629, 9.629], [10.131, 9.416, 11.742], [8.155, 1.496, 12.461], [3.552, 1.296, 5.838], [1.809, 5.321, 6.857], [1.813, 0.467, 12.273], [9.44, 5.14, 6.406], [1.423, 5.681, 8.41], [2.34, 0.419, 6.473], [1.155, 6.038, 13.18], [8.935, 7.883, 5.738], [7.305, 10.165, 7.324], [1.599, 9.509, 10.16], [2.378, 6.81, 13.86], [4.047, 4.688, 8.551], [1.264, 8.144, 6.237], [5.156, 1.198, 7.856], [0.493, 4.634, 6.137], [6.174, 7.784, 9.738], [5.25, 3.062, 13.221], [0.102, 1.214, 10.3], [9.471, 5.82, 7.884], [0.996, 1.225, 6.067], [10.416, 8.448, 5.334], [0.526, 4.94, 14.149], [2.024, 6.709, 5.991], [6.22, 2.295, 5.728], [6.49, 9.203, 6.276], [7.465, 2.416, 8.045], [5.609, 8.139, 7.131], [10.354, 7.166, 10.077], [2.268, 9.375, 5.95], [10.409, 7.027, 12.726], [5.518, 10.246, 5.541], [4.454, 5.019, 24.753], [2.895, 7.718, 16.859], [6.938, 10.268, 22.986], [8.413, 3.269, 24.372], [1.846, 0.821, 19.246], [8.552, 1.344, 20.179], [1.397, 2.904, 19.101], [1.688, 3.265, 22.987], [4.456, 8.517, 24.75], [6.936, 3.27, 22.99], [9.661, 3.277, 22.785], [4.456, 1.518, 24.75], [8.3, 5.018, 21.336], [5.824, 5.019, 23.28], [4.414, 10.27, 22.793], [5.562, 8.106, 17.752], [8.165, 8.507, 20.967], [1.689, 6.765, 22.989], [2.014, 1.513, 24.8], [9.708, 1.521, 24.739], [7.025, 0.414, 16.378], [0.575, 5.016, 23.272], [7.553, 6.674, 19.167], [7.268, 8.52, 24.801], [2.013, 5.013, 24.802], [3.374, 4.668, 19.957], [1.1, 1.481, 21.16], [4.282, 10.285, 16.179], [2.255, 3.31, 20.927], [0.578, 8.514, 23.269], [4.41, 6.771, 22.794], [3.654, 1.933, 20.034], [5.492, 8.727, 20.984], [5.992, 0.018, 19.039], [6.761, 8.553, 19.414], [9.433, 1.653, 17.185], [0.102, 4.427, 18.896], [0.579, 1.515, 23.269], [7.269, 1.518, 24.8], [6.07, 1.621, 21.267], [8.693, 3.796, 18.998], [9.543, 9.999, 20.572], [4.595, 3.54, 18.822], [2.014, 8.517, 24.8], [1.764, 0.74, 17.128], [6.938, 6.768, 22.99], [1.691, 10.266, 22.984], [7.733, 0.944, 18.201], [5.071, 7.812, 14.941], [0.822, 4.771, 21.07], [9.707, 5.021, 24.746], [7.738, 3.155, 20.862], [9.709, 8.517, 24.741], [8.414, 6.767, 24.373], [4.409, 3.274, 22.795], [9.661, 6.77, 22.784], [7.267, 5.018, 24.803], [3.159, 3.264, 24.379], [8.415, 10.267, 24.37], [5.826, 1.518, 23.278], [9.664, 10.269, 22.784], [3.161, 10.265, 24.376], [0.283, 8.416, 21.192], [5.36, 1.58, 16.301], [10.336, 6.43, 19.235], [7.164, 4.995, 18.103], [3.16, 6.764, 24.379], [5.827, 8.519, 23.278], [4.767, 0.171, 20.62], [8.374, 9.566, 18.703], [0.661, 4.896, 17.143], [9.112, 6.722, 20.776], [10.058, 7.158, 16.714], [7.724, 10.029, 13.798], [0.348, 1.753, 14.814], [6.418, 2.535, 17.823], [0.203, 0.769, 16.244], [4.414, 4.387, 13.491], [6.219, 4.018, 19.975], [1.793, 5.446, 11.758], [8.14, 5.338, 16.48], [4.421, 8.495, 16.427], [10.089, 9.688, 15.717], [0.313, 10.154, 19.092], [3.116, 9.871, 19.762], [4.458, 6.738, 12.477], [8.951, 3.667, 14.641], [2.568, 7.276, 20.264], [5.894, 2.47, 14.623], [3.888, 2.655, 17.128], [2.865, 4.857, 15.752], [5.213, 5.064, 17.677]]}, "structure_after_r2SCAN": {"cell_angstrom": [10.5, 10.5, 30.0], "elements": "O Si O O Si Si O O O O O Si O Si O Si O O Si O O O O Si Si O Si O Si O Si O O O Si Si O O Si O O O Si O Si O Si Si Si O O O Si Si O O O Si O O O O O O O Si O O O O O O O O O Hf Hf O O O O O O O O Hf O O O O O O O Hf O O O O O O Hf Hf O O O O Hf O Hf Hf O O O Hf Hf O O O O Hf O O O Hf O Hf O O O Hf Hf Hf O Hf O Hf O Hf Hf Hf Hf O O Hf Ba Ba O O W O O O O W O O O Ba Ba Ba O O Ba O", "tags": "10000011001001100010110110111100101010111001000100110000111000100000101021221112222212211222121221111221111112211112122111212222222222111122111111111111111111111111", "positions_angstrom": [[8.252, 9.457, 9.615], [5.124, 1.172, 6.219], [5.323, 3.706, 8.557], [8.865, 1.651, 5.922], [7.66, 2.62, 6.44], [10.136, 1.412, 6.892], [6.598, 3.356, 12.163], [3.602, 0.653, 10.367], [8.237, 4.099, 6.188], [4.528, 6.225, 8.563], [8.217, 7.689, 11.491], [8.641, 9.618, 8.049], [7.549, 8.554, 5.197], [3.104, 1.38, 11.756], [2.361, 2.802, 11.642], [0.167, 6.698, 8.583], [8.772, 8.165, 7.346], [3.753, 8.69, 9.024], [2.924, 10.032, 9.391], [9.89, 0.076, 7.77], [0.588, 3.81, 10.076], [4.406, 1.674, 12.663], [0.75, 8.021, 7.786], [9.834, 7.812, 11.452], [0.754, 10.446, 11.134], [2.434, 0.303, 8.082], [7.19, 8.684, 10.633], [6.328, 9.408, 11.723], [1.972, 4.115, 10.825], [3.262, 4.388, 9.902], [5.025, 7.752, 8.607], [9.002, 6.321, 5.378], [6.359, 1.737, 10.231], [10.246, 2.674, 7.92], [7.514, 2.266, 11.297], [6.013, 2.256, 8.754], [8.684, 2.936, 10.328], [3.163, 4.462, 7.159], [10.114, 2.608, 9.625], [10.148, 9.412, 11.723], [8.201, 1.353, 12.389], [3.552, 1.296, 5.838], [1.809, 5.321, 6.857], [1.863, 0.415, 12.251], [9.44, 5.14, 6.406], [1.423, 5.681, 8.41], [2.34, 0.419, 6.473], [1.174, 6.003, 13.136], [8.935, 7.883, 5.738], [7.305, 10.165, 7.324], [1.606, 9.483, 10.142], [2.375, 6.757, 13.869], [4.047, 4.688, 8.551], [1.264, 8.144, 6.237], [5.156, 1.198, 7.856], [0.493, 4.634, 6.137], [6.2, 7.762, 9.707], [5.313, 2.995, 13.152], [0.157, 1.199, 10.28], [9.471, 5.82, 7.884], [0.996, 1.225, 6.067], [10.416, 8.448, 5.334], [0.514, 4.878, 14.033], [2.024, 6.709, 5.991], [6.22, 2.295, 5.728], [6.49, 9.203, 6.276], [7.465, 2.416, 8.045], [5.609, 8.139, 7.131], [10.342, 7.162, 10.069], [2.268, 9.375, 5.95], [10.454, 7.038, 12.705], [5.518, 10.246, 5.541], [4.716, 4.836, 24.418], [3.053, 7.443, 16.795], [7.2, 10.084, 22.651], [8.675, 3.085, 24.038], [2.122, 0.655, 18.846], [8.817, 1.181, 19.867], [1.569, 2.712, 18.792], [1.95, 3.081, 22.652], [4.718, 8.333, 24.415], [7.197, 3.086, 22.655], [9.922, 3.093, 22.45], [4.718, 1.334, 24.416], [8.689, 4.814, 20.925], [6.085, 4.836, 22.945], [4.675, 10.087, 22.458], [5.773, 7.826, 17.559], [8.451, 8.372, 20.666], [1.95, 6.581, 22.654], [2.276, 1.329, 24.466], [9.97, 1.337, 24.404], [7.219, 0.253, 16.104], [0.836, 4.832, 22.937], [7.814, 6.519, 18.921], [7.53, 8.336, 24.466], [2.275, 4.829, 24.467], [3.58, 4.47, 19.654], [1.305, 1.26, 20.822], [4.479, 9.988, 15.992], [2.435, 3.112, 20.598], [0.84, 8.331, 22.935], [4.671, 6.587, 22.46], [3.862, 1.744, 19.798], [5.753, 8.546, 20.691], [6.227, -0.195, 18.721], [7.04, 8.393, 19.147], [9.64, 1.466, 16.838], [0.256, 4.226, 18.597], [0.84, 1.331, 22.934], [7.53, 1.334, 24.465], [6.316, 1.441, 20.917], [8.846, 3.569, 18.588], [9.84, 9.856, 20.247], [4.86, 3.338, 18.619], [2.276, 8.333, 24.466], [1.989, 0.548, 16.738], [7.199, 6.584, 22.656], [1.952, 10.082, 22.649], [7.977, 0.772, 17.92], [5.163, 7.481, 14.797], [1.064, 4.619, 20.75], [9.968, 4.837, 24.411], [7.987, 2.99, 20.542], [9.97, 8.333, 24.406], [8.676, 6.583, 24.039], [4.67, 3.09, 22.46], [9.923, 6.586, 22.45], [7.528, 4.834, 24.468], [3.421, 3.08, 24.044], [8.676, 10.083, 24.036], [6.087, 1.334, 22.944], [9.926, 10.085, 22.45], [3.422, 10.081, 24.042], [0.551, 8.226, 20.842], [5.49, 1.334, 16.152], [10.594, 6.245, 18.86], [7.368, 4.891, 17.83], [3.422, 6.581, 24.044], [6.088, 8.335, 22.944], [4.998, -0.025, 20.299], [8.634, 9.418, 18.4], [0.828, 4.582, 16.838], [9.416, 6.584, 20.436], [10.436, 6.922, 16.274], [7.859, 9.816, 13.722], [0.527, 1.604, 14.487], [6.575, 2.29, 17.632], [0.408, 0.584, 15.891], [4.458, 4.318, 13.344], [6.457, 3.931, 19.745], [1.831, 5.448, 11.713], [8.322, 5.262, 16.213], [4.573, 8.205, 16.291], [10.279, 9.513, 15.357], [0.584, 10.004, 18.738], [3.392, 9.697, 19.352], [4.427, 6.683, 12.375], [9.039, 3.443, 14.527], [2.828, 7.072, 19.919], [5.919, 2.416, 14.563], [4.025, 2.364, 17.016], [3.084, 4.585, 15.619], [5.415, 4.825, 17.383]]}, "run_times": ["melt and quench of 2 cells with the learned potential PET-MAD, 64 runs (164 atoms): 1,806 to 5,911 s each on 4 vCPUs (AMD EPYC, Intel Xeon).", "r²SCAN relaxation, 127 runs (164 atoms): 127 to 850 s each on 16 vCPUs (AMD EPYC, Intel Xeon).", "HSE06 single point, 4 runs (164 atoms): 457 to 719 s each on 16 vCPUs (AMD EPYC)."]}